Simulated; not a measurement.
{"formula": "C13H11ClF2N2O3", "space_group": "P-1", "property": "electric field gradients and quadrupole couplings", "method": {"name": "r²SCAN+rVV10", "program": "dft", "known_error": "In our tests on 74 crystals, 83 quadrupole couplings of various elements lay typically 10% from the measured ones, and within 25% four times in five, though small ones can be far off."}, "notes": ["The gradients are for atoms at rest. Vzz is the tensor's principal value of largest size. A coupling is the size of eQVzz/h, for the isotope's tabulated quadrupole moment Q (Stone, IAEA, INDC(NDS)-0833, 2021). A site's number counts its element's sites in the structure's order.", "Our tests had no ²H, and no ¹⁴N in a molecule. Where water or a CH₃, NH₃ or NH₄ group turns, a measured coupling is an average, and can be far smaller.", "The remaining notes are on the crystal's structure and ground state.", "In a crystal of molecules, the gap in r²SCAN+rVV10 was typically 35 to 45% narrower than by G₀W₀ in our tests."], "caution": "Some of these results are doubtful; see the notes after them.", "values": {"sites": {"C1": {"Vzz_1e21_V_per_m2": 3.03, "asymmetry": 0.71}, "C2": {"Vzz_1e21_V_per_m2": 0.78, "asymmetry": 0.35}, "C3": {"Vzz_1e21_V_per_m2": 2.45, "asymmetry": 0.34}, "C4": {"Vzz_1e21_V_per_m2": -2.82, "asymmetry": 0.35}, "C5": {"Vzz_1e21_V_per_m2": 5.62, "asymmetry": 0.19}, "C6": {"Vzz_1e21_V_per_m2": 2.0, "asymmetry": 0.77}, "C7": {"Vzz_1e21_V_per_m2": 3.91, "asymmetry": 0.18}, "C8": {"Vzz_1e21_V_per_m2": -2.0, "asymmetry": 0.3}, "C9": {"Vzz_1e21_V_per_m2": -2.87, "asymmetry": 0.81}, "C10": {"Vzz_1e21_V_per_m2": 3.14, "asymmetry": 0.9}, "C11": {"Vzz_1e21_V_per_m2": -4.86, "asymmetry": 0.72}, "C12": {"Vzz_1e21_V_per_m2": 3.37, "asymmetry": 0.83}, "C13": {"Vzz_1e21_V_per_m2": -1.39, "asymmetry": 0.99}, "H1": {"Vzz_1e21_V_per_m2": 2.73, "asymmetry": 0.1, "isotope": "2H", "quadrupole_coupling_size_MHz": 0.188, "highest_NQR_line_MHz": 0.146}, "H2": {"Vzz_1e21_V_per_m2": 2.8, "asymmetry": 0.08, "isotope": "2H", "quadrupole_coupling_size_MHz": 0.194, "highest_NQR_line_MHz": 0.149}, "H3": {"Vzz_1e21_V_per_m2": 2.84, "asymmetry": 0.04, "isotope": "2H", "quadrupole_coupling_size_MHz": 0.196, "highest_NQR_line_MHz": 0.149}, "H4": {"Vzz_1e21_V_per_m2": 2.83, "asymmetry": 0.04, "isotope": "2H", "quadrupole_coupling_size_MHz": 0.196, "highest_NQR_line_MHz": 0.149}, "H5": {"Vzz_1e21_V_per_m2": 2.89, "asymmetry": 0.06, "isotope": "2H", "quadrupole_coupling_size_MHz": 0.2, "highest_NQR_line_MHz": 0.153}, "H6": {"Vzz_1e21_V_per_m2": 2.92, "asymmetry": 0.08, "isotope": "2H", "quadrupole_coupling_size_MHz": 0.201, "highest_NQR_line_MHz": 0.155}, "H7": {"Vzz_1e21_V_per_m2": 2.8, "asymmetry": 0.03, "isotope": "2H", "quadrupole_coupling_size_MHz": 0.193, "highest_NQR_line_MHz": 0.146}, "H8": {"Vzz_1e21_V_per_m2": 2.64, "asymmetry": 0.08, "isotope": "2H", "quadrupole_coupling_size_MHz": 0.182, "highest_NQR_line_MHz": 0.14}, "H9": {"Vzz_1e21_V_per_m2": 2.74, "asymmetry": 0.04, "isotope": "2H", "quadrupole_coupling_size_MHz": 0.189, "highest_NQR_line_MHz": 0.144}, "H10": {"Vzz_1e21_V_per_m2": 2.82, "asymmetry": 0.05, "isotope": "2H", "quadrupole_coupling_size_MHz": 0.195, "highest_NQR_line_MHz": 0.148}, "H11": {"Vzz_1e21_V_per_m2": 2.44, "asymmetry": 0.05, "isotope": "2H", "quadrupole_coupling_size_MHz": 0.168, "highest_NQR_line_MHz": 0.128}, "O1": {"Vzz_1e21_V_per_m2": 14.8, "asymmetry": 0.26, "isotope": "17O", "quadrupole_coupling_size_MHz": 9.15, "highest_NQR_line_MHz": 2.71}, "O2": {"Vzz_1e21_V_per_m2": 13.1, "asymmetry": 0.08, "isotope": "17O", "quadrupole_coupling_size_MHz": 8.09, "highest_NQR_line_MHz": 2.42}, "O3": {"Vzz_1e21_V_per_m2": -14.5, "asymmetry": 0.05, "isotope": "17O", "quadrupole_coupling_size_MHz": 8.97, "highest_NQR_line_MHz": 2.69}, "N1": {"Vzz_1e21_V_per_m2": -9.39, "asymmetry": 0.16, "isotope": "14N", "quadrupole_coupling_size_MHz": 4.64, "highest_NQR_line_MHz": 3.67}, "N2": {"Vzz_1e21_V_per_m2": -8.31, "asymmetry": 0.03, "isotope": "14N", "quadrupole_coupling_size_MHz": 4.1, "highest_NQR_line_MHz": 3.11}, "Cl": {"Vzz_1e21_V_per_m2": 34.4, "asymmetry": 0.18, "Vzz_axis": "towards a neighbouring C", "isotope": "35Cl", "quadrupole_coupling_size_MHz": 68.0, "highest_NQR_line_MHz": 34.2}, "F1": {"Vzz_1e21_V_per_m2": 27.9, "asymmetry": 0.11}, "F2": {"Vzz_1e21_V_per_m2": 28.2, "asymmetry": 0.07}}}, "structure": {"cell": {"a": 6.046, "b": 8.402, "c": 13.112, "alpha": 91.31, "beta": 99.81, "gamma": 105.03}, "sites": [["C", "2i", 0.0194, 0.2701, 0.0664], ["C", "2i", 0.0417, 0.2409, 0.5486], ["C", "2i", 0.0538, 0.4703, 0.8276], ["C", "2i", 0.1524, 0.4818, 0.1909], ["C", "2i", 0.1164, 0.3257, 0.4554], ["C", "2i", 0.1954, 0.6939, 0.9593], ["C", "2i", 0.2309, 0.5607, 0.9043], ["C", "2i", 0.3103, 0.0978, 0.854], ["C", "2i", 0.377, 0.7915, 0.0397], ["C", "2i", 0.3854, 0.2019, 0.3948], ["C", "2i", 0.4129, 0.0603, 0.3256], ["C", "2i", 0.4679, 0.0157, 0.8369], ["C", "2i", 0.4664, 0.8784, 0.7645], ["H", "2i", -0.0254, 0.3646, 0.4091], ["H", "2i", 0.0569, 0.1692, 0.0257], ["H", "2i", 0.1062, 0.8665, 0.4754], ["H", "2i", -0.015, 0.3255, 0.5961], ["H", "2i", 0.0737, 0.3656, 0.784], ["H", "2i", 0.1318, 0.0753, 0.8151], ["H", "2i", 0.1834, 0.2021, 0.5953], ["H", "2i", 0.27, 0.4299, 0.4752], ["H", "2i", 0.2871, 0.8112, 0.7318], ["H", "2i", 0.3949, 0.5287, 0.9212], ["H", "2i", 0.4459, 0.2081, 0.1958], ["O", "2i", 0.1658, 0.2052, 0.3858], ["O", "2i", 0.3294, 0.914, 0.0946], ["O", "2i", 0.4461, 0.705, 0.5522], ["N", "2i", 0.1903, 0.3565, 0.1404], ["N", "2i", 0.4108, 0.22, 0.9325], ["Cl", "2i", 0.3802, 0.5917, 0.2862], ["F", "2i", 0.2019, 0.9515, 0.2889], ["F", "2i", 0.4597, 0.025, 0.6125]], "relaxed_in": "r²SCAN+rVV10", "starting_structure": "a measured one from the Crystallography Open Database"}, "ground_state": {"method": "r²SCAN+rVV10", "program": "dft", "energy_above_hull_meV_per_atom": 314, "magnetic_order": "none"}, "notes_on_the_results": {"notes": ["By Löwdin's projections, Cl's p orbital along the axis of Vzz holds 1.27 electrons, and the two across it 1.93 each on average. These counts move charge from anions to cations, so they compare only between sites with like neighbours, and to about 0.03 electron. In our tests such counts followed large changes of a gradient, but not always those of about 10%.", "Where the asymmetry is near 1, Vzz's sign and axis say little.", "The remaining notes are on the crystal's structure and ground state.", "Its volume ends 10% smaller and its cell's c ends 7% shorter than in the measured structure from which it began. The calculation leaves out thermal and zero-point expansion."]}, "run_times": {"this_property": ["r²SCAN+rVV10 single point with electric field gradients (64 atoms, 72 k-points): 26 s on 16 vCPUs (AMD EPYC).", "r²SCAN+rVV10 single point (64 atoms, 72 k-points): 35 s on 16 vCPUs (AMD EPYC).", "Together these used 16 vCPU-minutes."]}}